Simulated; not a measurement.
{"formula": "Na4CaU3N8", "space_group": "R-3m", "property": "effective masses", "method": {"name": "r²SCAN without spin–orbit coupling or phonons, as the bare bands' conductivity masses, averaged over each edge's carriers at 300 K", "program": "The DFT code and BoltzTraP2 26.3.1"}, "notes": ["A carrier's mass is the harmonic mean over directions.", "The distance to the next band is the least at one k-point, among the states within 0.1 eV of the edge.", "A density-of-states mass gives the effective density of states at 300 K, and can lie under the conductivity mass where a band isn't parabolic.", "Values are capped at 50 mₑ. A heavier mass is only rough, and the interpolation's noise can make it far too light.", "The calculated cell is nearly 4 copies of a smaller one. That folds the bands, so the next band can be the same one, brought from another wavevector.", "In reality an actinide's 5f bands are much changed by spin–orbit coupling and by correlation, which are left out, so the figures for any edge that is made of them are only a rough guide.", "The remaining notes are on the crystal's structure and ground state.", "In our tests against measurement, r²SCAN bound U₂N₃ too strongly, by 0.12 to 0.15 eV per atom, though it had UN's formation energy right.", "The gap in r²SCAN is typically 20 to 30% too narrow, by our tests.", "With spin–orbit coupling a gap in r²SCAN is usually too narrow, so it needn't be nearer the real one than the gap without."], "caution": "Some of these results are doubtful; see the notes after them.", "structure": {"cell": {"a": 6.961, "c": 16.728}, "sites": [["Na", "3a", 0, 0, 0], ["Na", "9e", 0.5, 0, 0], ["Ca", "3b", 0, 0, 0.5], ["U", "9d", 0.5, 0, 0.5], ["N", "6c", 0, 0, 0.2312], ["N", "18h", 0.1491, 0.8509, 0.106]], "relaxed_in": "r²SCAN", "starting_structure": "a calculated one from the Alexandria database"}, "values": {"electron_mass_mₑ": 8.5, "electron_masses_by_direction_mₑ": {"in the ab plane": 8.5, "along c": 8.4}, "electron_density_of_states_mass_mₑ": 6.7, "effective_density_of_conduction_states_at_300_K_per_cm3": 4.3e+20, "distance_to_the_next_conduction_band_eV": 0.17, "hole_mass_mₑ": 1.7, "hole_masses_by_direction_mₑ": {"in the ab plane": 1.1, "along c": "over 50"}, "hole_density_of_states_mass_mₑ": 6.5, "effective_density_of_valence_states_at_300_K_per_cm3": 4.2e+20, "distance_to_the_next_valence_band_eV": 0.42}, "ground_state": {"method": "r²SCAN", "program": "dft", "energy_above_hull_meV_per_atom": 0, "magnetic_order": "none"}, "notes_on_the_results": {"notes": ["Holes: 1.15 mₑ in the ab plane and 52 along c, with a harmonic mean of 1.70. Their density-of-states mass, with all bands and valleys, is 6.54 mₑ. At the edge's own wavevector, the next band lies 0.68 eV lower. Among the states within 0.1 eV of the edge, that vertical distance falls to about 0.42 eV."], "on_the_method": {"known_error": "We have no test on bands as narrow as its electrons', whose masses depend strongly on the functional, and whose real carriers often hop as small polarons."}}, "run_times": {"this_property": ["r²SCAN single point with band energies, 2 runs (16 atoms, 50 k-points): 9 s (bands at 1 k-point) and 14 s (bands at 32 k-points) on 4 vCPUs (AMD EPYC).", "r²SCAN single point with band energies, 4 runs (16 atoms, 50 k-points): from 8 s (bands at 170 k-points) to 21 s (bands at 320 k-points) on 16 vCPUs (AMD EPYC), summing to 56 s.", "BoltzTraP2, band interpolation and Boltzmann transport (16 atoms, 9 bands, 423 irreducible k-points): 6 s on 4 vCPUs (AMD EPYC).", "Together these used 17 vCPU-minutes."]}}